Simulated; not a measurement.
{"formula": "MoMnB2", "space_group": "Amm2", "property": "Bader charges", "method": {"name": "r²SCAN, with Bader's analysis of the density", "program": "our DFT code", "known_error": "In our tests on over 100 crystals, our DFT code's and VASP's mean charges of an element differed by 0.01 e in the median, and by about 0.3 e at most, in perchlorates, where our DFT code's match a calculation with all the electrons."}, "notes": ["Sites are numbered by element in the order of the structure's list, and are given only where an element's atoms differ by 0.05 e or more.", "A Bader charge is not an oxidation state: in a salt it's usually smaller, and in an alloy it also counts how the atoms share the space.", "Our own script averages the atoms' charges, and gives any maximum of the density on a bond between two like atoms of a non-metal or metalloid to those atoms.", "Electrons between the atoms, as in an electride, count as an atom's unless the density has a maximum there.", "The remaining notes are on the crystal's structure and ground state.", "r²SCAN can give a metal moments that are too large, or that the real one lacks, and can choose the wrong order."], "structure": {"cell": {"a": 3.019, "b": 3.123, "c": 8.115}, "sites": [["Mo", "2a", 0, 0, 0], ["Mn", "2b", 0.5, 0, 0.2873], ["B", "2a", 0, 0, 0.7113], ["B", "2b", 0.5, 0, 0.5855]], "relaxed_in": "r²SCAN", "starting_structure": "a calculated one, made by putting other elements into a structure from the Materials Project or the Crystallography Open Database and relaxing it with the learned potential PET-OMat"}, "values": {"mean_charges_e": {"Mo": 0.76, "Mn": 0.73, "B": -0.75}, "charges_of_unlike_sites_e": {"B1": -0.71, "B2": -0.79}, "mean_basin_volumes_Å3": {"Mo": 12.6, "Mn": 9.3, "B": 8.2}}, "ground_state": {"method": "r²SCAN", "program": "our DFT code", "energy_above_hull_meV_per_atom": 8, "magnetic_order": "antiferromagnetic"}, "run_times": {"this_property": ["Our DFT code, r²SCAN single point with Bader charges (8 atoms, 1,152 k-points, spin-polarised): 43 s on 16 vCPUs (AMD EPYC)."]}}